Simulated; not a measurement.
{"material": "amorphous SiO₂/largely crystalline HfO₂ with an oxide layer of 50% Ce and 50% Gd", "family": "dipole layers between amorphous silica and largely crystalline hafnia", "design": {"dopant": "Ce", "codopant": "Gd", "share": 50}, "added_cations_1e14_per_cm2": {"Ce": 3.63, "Gd": 3.63}, "method": "Learned potentials made this structure. NEP89 quenched the two films, and PET-MAD relaxed them, and then, with every mass set to 25 u, melted the middle of the stack at 5000 K, held it at 3200 K for 4.5 ps, cooled it to 1400 K in 9 ps and then to 100 K, and relaxed it. r²SCAN in VASP at 420 eV (PAW, Γ point, dipole correction) then relaxed it for up to 12 steps, towards 0.12 eV/Å. Atoms tagged 0 stayed where the potentials put them, and those tagged 2 moved as one body. A threshold shift is the vacuum step of a blank, which is the same stack with a layer of HfO₂, less this stack's. The learned potential is poor for open 4f shells, so it melted Y in place of Gd, and only the DFT relaxation tells the two apart. There Gd is trivalent, with its 4f electrons held in the core, so their levels are left out of the gap. Our DFT code has no PAW file of Eu, Gd or Yb with 4f in the core, so VASP calculated these cells. The undoped ones are our DFT code's.", "check_against_measurements": "This method missed its check: for six elements, differences between mean shifts were 0.32 V off, where 0.25 was allowed and predicting no change gives 0.44. That supports a large change's direction, and not its size. The other quantities are unchecked. No measured shift was compared for Ce. Measured with Gd alone, in other stacks: about −0.35 V from a cap of unknown dose, though +0.11 V without the gate's silicon overlayer (Caraveo-Frescas et al., Applied Physics Letters, 2012).", "limits": "There is no silicon channel, gate metal or fixed charge, and the layer was put at the interface by hand. The potentials have no explicit long-range electrostatics. PET-MAD's energies favour large dipoles more than r²SCAN's do, so it probably exaggerates differences between layers. The slab's free faces can set its gap. The melt's height is fixed by an assumed volume for each oxide, which the added thickness mostly repeats.", "note": "This is one small glass. Its step scatters from glass to glass by 0.6 to 1.2 V, depending on the layer, so only the mean of many is a prediction. A state's shares are of its weight inside VASP's PAW spheres, and another division would give other shares.", "zero_of_the_shifts": "The blank only adds HfO₂ to HfO₂, which should shift nothing, yet its vacuum step lies 0.26 ± 0.05 V from that of the stack with no layer, for an unknown cause. So the zero of these shifts is unsure by about that much, and those from the blank were mostly more negative than the measured ones.", "threshold_shift_of_all_cells_V": {"mean": -0.372, "standard_error": 0.061, "cells": 125, "mean_from_the_stack_with_no_layer": -0.116}, "r2SCAN": {"vacuum_step_hafnia_less_silica_eV": -0.74, "slab_gap_eV": 1.166, "highest_filled_state_shares": {"Si": 0.0, "O": 0.95, "Hf": 0.05, "Gd": 0.0, "Ce": 0.0}, "lowest_empty_state_shares": {"Si": 0.0, "O": 0.01, "Hf": 0.0, "Gd": 0.0, "Ce": 0.99}, "threshold_shift_V": -0.653, "largest_force_left_eV_per_angstrom": 2.038, "dopants": {"Ce": {"effective_coordination_number": 4.92, "oxygen_bond_angstrom": 2.191, "share_of_its_oxygens_on_Si": 0.37, "share_of_its_oxygens_on_Hf": 0.53}, "Gd": {"effective_coordination_number": 5.08, "oxygen_bond_angstrom": 2.271, "share_of_its_oxygens_on_Si": 0.24, "share_of_its_oxygens_on_Hf": 0.67}}, "Si_O_Si_bridges": 44, "oxygens_on_one_Si": 8, "O_O_bonds": 0}, "structure_from_the_learned_potentials": {"cell_angstrom": [10.5, 10.5, 29.0], "elements": "Si O O O O O O O O O Si Si O Si O O O O O Si O O Si Si Si O O Si O O O O O Si Si Si Si O O O Si O Si O O Si O Si O O O O O O O Si Si O O Si O Si Si O O Si O O O O O Si Hf Hf O Hf Hf O O O Hf O Hf O O O O O O O O O O O Hf Hf O O O O O O O O O O O Hf O O O Hf O Hf Hf O Hf O O Hf O Hf Hf O O Hf O O Hf O O Hf Hf O Hf O O O Hf O Hf O O Hf O O O Gd O O Gd Gd Gd O Ce O O Ce O O Ce O O Ce O O", "tags": "0100100000001111101000011001101000111101010101101010101100100110000111101112121222122222222111221122211212211212121112121222111221112121111212211111111111111111111111", "positions_angstrom": [[1.001, 0.464, 6.072], [0.766, 9.455, 9.972], [0.733, 9.462, 5.445], [10.414, 1.648, 5.73], [3.719, 1.605, 12.806], [9.079, 9.995, 8.409], [3.467, 5.588, 7.284], [7.79, 6.24, 5.084], [2.524, 7.428, 5.459], [0.857, 7.606, 7.397], [3.625, 1.691, 6.536], [9.263, 5.832, 5.667], [8.62, 1.599, 12.404], [4.254, 9.521, 11.501], [6.098, 2.398, 12.681], [7.386, 4.743, 12.192], [7.078, 7.328, 12.165], [1.061, 4.887, 7.634], [0.294, 10.102, 12.635], [0.24, 6.236, 8.027], [2.949, 3.075, 7.022], [9.174, 3.035, 7.764], [0.988, 7.881, 5.794], [8.574, 4.782, 11.154], [2.489, 3.82, 10.921], [4.939, 6.402, 5.136], [7.831, 2.153, 5.706], [9.079, 2.056, 10.91], [0.224, 6.456, 9.586], [4.55, 7.909, 7.216], [3.984, 3.892, 11.689], [6.599, 3.22, 7.764], [0.977, 0.293, 7.678], [2.572, 4.368, 7.896], [7.488, 2.115, 13.526], [0.018, 0.012, 8.993], [0.522, 6.304, 11.143], [7.26, 9.053, 10.266], [10.41, 6.859, 5.074], [4.432, 9.864, 9.917], [3.802, 6.824, 6.251], [7.804, 2.257, 9.918], [9.294, 2.764, 6.14], [8.079, 4.788, 9.571], [5.089, 1.95, 5.868], [6.318, 7.836, 10.874], [2.893, 4.009, 9.392], [7.906, 3.385, 8.741], [1.692, 2.532, 11.314], [3.947, 0.714, 7.769], [5.266, 10.125, 12.54], [9.305, 6.053, 7.291], [10.146, 1.187, 10.064], [6.349, 5.993, 7.246], [1.75, 5.232, 11.316], [4.741, 2.36, 11.811], [7.565, 9.588, 8.74], [6.233, 4.165, 5.309], [1.114, 7.65, 11.783], [6.339, 5.727, 5.639], [6.504, 0.295, 8.514], [4.976, 0.632, 9.075], [1.118, 9.264, 11.552], [2.498, 0.951, 5.624], [7.126, 8.416, 7.721], [6.422, 2.822, 6.177], [9.533, 4.225, 5.414], [9.565, 5.98, 11.737], [5.887, 7.005, 9.534], [0.901, 4.966, 16.704], [4.898, 1.839, 10.24], [5.906, 7.376, 7.951], [1.041, 4.644, 18.673], [8.586, 3.183, 19.202], [6.028, 8.116, 17.699], [8.805, 6.998, 23.497], [5.15, 5.312, 19.651], [1.801, 8.253, 21.913], [3.67, 9.707, 20.325], [1.804, 0.278, 22.108], [3.554, 9.665, 22.396], [5.304, 8.253, 21.915], [7.9, 7.54, 17.139], [0.057, 5.849, 23.921], [3.554, 3.042, 23.868], [8.804, 5.526, 22.111], [0.054, 8.288, 23.87], [5.302, 3.002, 21.911], [7.05, 3.041, 23.867], [7.053, 8.291, 23.872], [3.555, 0.602, 23.921], [5.264, 3.072, 18.871], [3.533, 4.367, 20.364], [8.581, 5.635, 18.056], [3.554, 4.414, 22.396], [0.054, 9.663, 22.399], [4.838, 5.378, 17.625], [0.608, 8.529, 15.719], [0.054, 3.04, 23.866], [7.053, 0.601, 23.926], [1.804, 3.003, 21.912], [6.997, 9.582, 20.224], [10.07, 4.584, 20.162], [3.555, 5.851, 23.924], [3.966, 6.979, 19.907], [8.803, 8.253, 21.915], [5.306, 0.277, 22.107], [2.468, 9.245, 16.31], [0.265, 9.465, 20.141], [5.303, 5.528, 22.108], [1.8, 0.322, 17.465], [7.053, 9.664, 22.401], [6.755, 6.118, 16.057], [1.805, 6.998, 23.495], [5.678, 3.548, 17.035], [7.596, 3.142, 17.368], [8.868, 9.892, 19.379], [8.803, 0.277, 22.112], [1.867, 6.058, 13.79], [5.304, 1.749, 23.495], [8.872, 7.876, 18.969], [8.804, 1.749, 23.496], [5.303, 6.999, 23.497], [7.052, 5.852, 23.921], [4.438, 9.064, 15.591], [5.286, 8.507, 19.678], [10.3, 1.614, 15.408], [0.054, 0.601, 23.922], [1.805, 1.75, 23.495], [2.561, 0.381, 14.959], [1.207, 6.6, 19.138], [2.041, 8.265, 19.72], [7.052, 4.414, 22.396], [8.603, 1.334, 19.523], [0.055, 4.414, 22.396], [2.359, 3.11, 18.478], [7.182, 4.467, 20.223], [10.216, 3.154, 18.014], [8.522, 6.229, 19.953], [1.807, 5.528, 22.105], [0.913, 6.52, 15.428], [3.55, 8.292, 23.867], [8.803, 3.003, 21.913], [4.816, 7.12, 16.27], [9.564, 5.716, 14.912], [5.002, 6.374, 14.315], [4.691, 7.917, 11.467], [3.632, 2.252, 19.967], [2.807, 7.07, 16.069], [4.601, 2.274, 16.042], [9.155, 10.154, 15.359], [9.345, 3.717, 16.016], [4.898, 0.502, 14.511], [8.191, 8.121, 15.223], [1.876, 2.09, 16.482], [7.266, 0.831, 14.519], [7.829, 3.413, 14.434], [3.626, 6.189, 12.832], [8.583, 9.728, 17.376], [6.566, 6.831, 19.972], [7.608, 6.178, 13.953], [9.662, 3.552, 11.16], [2.678, 9.658, 11.868], [1.493, 1.493, 13.266], [1.874, 3.056, 14.519], [3.166, 8.658, 18.099]]}, "structure_after_r2SCAN": {"cell_angstrom": [10.5, 10.5, 29.0], "elements": "Si O O O O O O O O O Si Si O Si O O O O O Si O O Si Si Si O O Si O O O O O Si Si Si Si O O O Si O Si O O Si O Si O O O O O O O Si Si O O Si O Si Si O O Si O O O O O Si Hf Hf O Hf Hf O O O Hf O Hf O O O O O O O O O O O Hf Hf O O O O O O O O O O O Hf O O O Hf O Hf Hf O Hf O O Hf O Hf Hf O O Hf O O Hf O O Hf Hf O Hf O O O Hf O Hf O O Hf O O O Gd O O Gd Gd Gd O Ce O O Ce O O Ce O O Ce O O", "tags": "0100100000001111101000011001101000111101010101101010101100100110000111101112121222122222222111221122211212211212121112121222111221112121111212211111111111111111111111", "positions_angstrom": [[1.001, 0.464, 6.072], [0.71, 9.402, 10.022], [0.733, 9.462, 5.445], [10.414, 1.648, 5.73], [3.847, 1.725, 12.877], [9.079, 9.995, 8.409], [3.467, 5.588, 7.284], [7.79, 6.24, 5.084], [2.524, 7.428, 5.459], [0.857, 7.606, 7.397], [3.625, 1.691, 6.536], [9.263, 5.832, 5.667], [8.951, 1.786, 12.336], [4.292, 9.498, 11.395], [6.286, 2.344, 12.553], [7.728, 4.437, 12.085], [7.1, 7.029, 12.001], [1.061, 4.887, 7.634], [0.388, 10.032, 12.772], [0.24, 6.236, 8.027], [2.949, 3.075, 7.022], [9.174, 3.035, 7.764], [0.988, 7.881, 5.794], [8.791, 4.789, 10.987], [2.586, 3.887, 10.975], [4.939, 6.402, 5.136], [7.831, 2.153, 5.706], [9.308, 2.154, 10.804], [0.277, 6.472, 9.579], [4.55, 7.909, 7.216], [4.177, 3.879, 11.577], [6.599, 3.22, 7.764], [0.977, 0.293, 7.678], [2.572, 4.368, 7.896], [7.689, 2.088, 13.378], [0.044, -0.026, 8.983], [0.668, 6.342, 11.108], [7.283, 8.995, 10.258], [10.41, 6.859, 5.074], [4.428, 9.753, 9.802], [3.802, 6.824, 6.251], [7.924, 2.27, 9.939], [9.294, 2.764, 6.14], [8.1, 4.828, 9.508], [5.089, 1.95, 5.868], [6.335, 7.769, 10.842], [2.802, 3.9, 9.388], [7.906, 3.385, 8.741], [1.779, 2.674, 11.531], [3.947, 0.714, 7.769], [5.293, 10.283, 12.307], [9.305, 6.053, 7.291], [10.306, 1.197, 10.008], [6.349, 5.993, 7.246], [1.902, 5.334, 11.201], [4.876, 2.316, 11.762], [7.565, 9.588, 8.74], [6.233, 4.165, 5.309], [1.216, 7.652, 11.846], [6.339, 5.727, 5.639], [6.504, 0.295, 8.514], [4.967, 0.581, 9.043], [1.171, 9.264, 11.59], [2.498, 0.951, 5.624], [7.126, 8.416, 7.721], [6.422, 2.822, 6.177], [9.533, 4.225, 5.414], [9.711, 5.967, 11.716], [5.804, 6.996, 9.516], [1.645, 4.982, 16.591], [4.887, 1.756, 10.21], [5.906, 7.376, 7.951], [1.923, 4.464, 18.461], [9.332, 2.89, 18.936], [6.65, 7.944, 17.271], [9.407, 6.741, 22.981], [5.774, 5.053, 19.179], [2.403, 7.995, 21.396], [4.285, 9.426, 19.746], [2.406, 0.02, 21.591], [4.156, 9.407, 21.88], [5.906, 7.995, 21.398], [8.505, 7.248, 16.791], [0.659, 5.591, 23.404], [4.156, 2.784, 23.351], [9.406, 5.268, 21.595], [0.656, 8.031, 23.353], [5.904, 2.744, 21.395], [7.652, 2.783, 23.35], [7.655, 8.033, 23.356], [4.157, 0.344, 23.405], [5.958, 3.038, 18.336], [4.06, 4.106, 19.801], [9.33, 5.33, 17.634], [4.156, 4.156, 21.88], [0.656, 9.406, 21.883], [5.292, 5.219, 17.209], [1.132, 8.141, 15.378], [0.656, 2.783, 23.349], [7.655, 0.344, 23.409], [2.406, 2.746, 21.395], [7.589, 9.387, 19.733], [10.795, 4.359, 19.754], [4.157, 5.593, 23.407], [4.651, 6.71, 19.46], [9.405, 7.995, 21.398], [5.908, 0.02, 21.591], [2.97, 8.876, 15.884], [0.803, 9.201, 19.754], [5.905, 5.27, 21.592], [2.13, -0.702, 17.516], [7.655, 9.406, 21.885], [7.37, 5.714, 15.93], [2.407, 6.74, 22.978], [6.556, 3.599, 16.457], [8.312, 2.871, 17.199], [9.456, 9.57, 18.919], [9.405, 0.019, 21.596], [2.312, 5.352, 13.534], [5.906, 1.491, 22.978], [9.599, 7.582, 18.514], [9.406, 1.491, 22.98], [5.905, 6.741, 22.981], [7.654, 5.594, 23.405], [4.952, 8.931, 15.209], [5.922, 8.202, 19.22], [10.497, 1.166, 15.311], [0.656, 0.344, 23.405], [2.407, 1.493, 22.978], [2.848, 0.272, 15.072], [1.922, 6.379, 18.886], [2.585, 8.184, 19.134], [7.654, 4.157, 21.88], [9.655, 1.022, 18.97], [0.657, 4.156, 21.879], [2.945, 2.522, 18.124], [7.868, 4.198, 19.785], [10.979, 2.976, 17.713], [9.21, 5.952, 19.504], [2.409, 5.271, 21.588], [1.431, 6.149, 15.13], [4.152, 8.034, 23.35], [9.405, 2.745, 21.396], [5.315, 6.954, 16.044], [10.074, 5.478, 14.662], [5.644, 5.96, 14.174], [4.758, 7.919, 11.553], [4.57, 1.935, 19.444], [3.43, 6.939, 15.089], [5.488, 2.309, 15.594], [9.392, 9.9, 14.802], [9.919, 3.608, 15.822], [5.204, 0.493, 14.394], [8.585, 7.787, 14.877], [1.649, 1.381, 16.803], [7.575, 0.664, 14.172], [7.997, 3.276, 14.462], [4.054, 5.978, 12.984], [9.071, 9.393, 16.953], [7.255, 6.56, 19.407], [8.001, 5.884, 13.736], [9.92, 3.64, 10.797], [2.729, 9.737, 11.806], [1.718, 1.545, 13.421], [1.768, 2.841, 14.953], [3.851, 7.963, 17.422]]}, "run_times": ["melt and quench of 2 cells with the learned potential PET-MAD, 64 runs (166 atoms): 2,301 to 6,951 s each on 4 vCPUs (AMD EPYC, Intel Xeon).", "r²SCAN relaxation in VASP, 128 runs (166 atoms): 1,410 to 22,341 s each on 16 vCPUs (AMD EPYC, Intel Xeon).", "HSE06 single point in VASP, 4 runs (166 atoms): 1,555 to 2,785 s each on 16 vCPUs (AMD EPYC, Intel Xeon)."]}